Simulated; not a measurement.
{"formula": "ScNi8In3", "space_group": "P3m1", "property": "electric field gradients and quadrupole couplings", "method": {"name": "r²SCAN", "program": "our DFT code", "known_error": "In our tests on 74 crystals, none a known magnet or with a U, 83 quadrupole couplings lay typically 10% from the measured ones, but small ones can be far off, and in four salts with nearly degenerate d orbitals Fe's Mössbauer splittings were mostly 1.6 to 3 times too large."}, "notes": ["The gradients are for atoms at rest. Vzz is the tensor's principal value of largest size. A coupling is the size of eQVzz/h, for the isotope's tabulated quadrupole moment Q (Stone, IAEA, INDC(NDS)-0833, 2021). A site's number counts its element's sites in the structure's order.", "Spin–orbit coupling is left out, which can move the gradients at and beside In. In our tests it moved some heavy elements' by next to nothing, and Bi's in Bi₂Se₃ by over half.", "The gradient at Ni1, Ni2, Ni3 and Ni4 is less sure than the known error says. In our repeats of gradients over 0.3 × 10²¹ V/m² that passed our other checks, our DFT code's and VASP's sizes differed by over a quarter at 17 of 48 sites of Ni and 12 of 44 of Ir, against 4% of all others.", "The gradients are those of the magnetic state, whose order, uneven filling of the orbitals or slight distortion can give a site a gradient or an asymmetry that the structure's symmetry forbids. Where it makes a site's atoms differ, the largest is given. An NQR line leaves out the hyperfine field of that order, which would split it."], "caution": "Some of these results are doubtful; see the notes after them.", "structure": {"cell": {"a": 4.873, "c": 7.859}, "sites": [["Sc", "1a", 0, 0, 0], ["Ni", "1b", "1/3", "2/3", 0.0688], ["Ni", "1b", "1/3", "2/3", 0.5717], ["Ni", "3d", 0.166, 0.834, 0.3175], ["Ni", "3d", 0.5007, 0.4993, 0.8201], ["In", "1a", 0, 0, 0.6289], ["In", "1c", "2/3", "1/3", 0.129], ["In", "1c", "2/3", "1/3", 0.5057]], "relaxed_in": "r²SCAN", "starting_structure": "a calculated one from the Alexandria database"}, "values": {"sites": {"Sc": {"Vzz_1e21_V_per_m2": -0.78, "asymmetry": 0.0, "isotope": "45Sc", "quadrupole_coupling_size_MHz": 4.15, "highest_NQR_line_MHz": 0.89}, "Ni1": {"Vzz_1e21_V_per_m2": -0.55, "asymmetry": 0.0, "isotope": "61Ni", "quadrupole_coupling_size_MHz": 2.14, "highest_NQR_line_MHz": 1.07}, "Ni2": {"Vzz_1e21_V_per_m2": -1.07, "asymmetry": 0.0, "isotope": "61Ni", "quadrupole_coupling_size_MHz": 4.2, "highest_NQR_line_MHz": 2.1}, "Ni3": {"Vzz_1e21_V_per_m2": -4.83, "asymmetry": 0.06, "isotope": "61Ni", "quadrupole_coupling_size_MHz": 18.9, "highest_NQR_line_MHz": 9.46}, "Ni4": {"Vzz_1e21_V_per_m2": -4.66, "asymmetry": 0.33, "isotope": "61Ni", "quadrupole_coupling_size_MHz": 18.3, "highest_NQR_line_MHz": 9.29}, "In1": {"Vzz_1e21_V_per_m2": -6.21, "asymmetry": 0.0, "Vzz_axis": "along c (towards a neighbouring Sc)", "isotope": "115In", "quadrupole_coupling_size_MHz": 116, "highest_NQR_line_MHz": 19.3}, "In2": {"Vzz_1e21_V_per_m2": 0.72, "asymmetry": 0.0, "Vzz_axis": "along c (towards a neighbouring In)", "isotope": "115In", "quadrupole_coupling_size_MHz": 13.5, "highest_NQR_line_MHz": 2.24}, "In3": {"Vzz_1e21_V_per_m2": -0.97, "asymmetry": 0.0, "Vzz_axis": "along c (towards a neighbouring In)", "isotope": "115In", "quadrupole_coupling_size_MHz": 18.1, "highest_NQR_line_MHz": 3.01}}}, "ground_state": {"method": "r²SCAN", "program": "our DFT code", "energy_above_hull_meV_per_atom": 72, "magnetic_order": "ferromagnetic"}, "notes_on_the_results": {"notes": ["By Löwdin's projections, In1's p orbital along the axis of Vzz holds 0.92 electrons, and the two across it 0.80 each on average; In2's p orbital along the axis of Vzz holds 0.84 electrons, and the two across it 0.89 each on average; In3's p orbital along the axis of Vzz holds 0.81 electrons, and the two across it 0.80 each on average. These counts move charge from anions to cations, so they compare only between sites with like neighbours, and to about 0.03 electron. In our tests an imbalance of under 0.2 electron followed the gradient poorly.", "At Sc, Ni1, Ni2, Ni3 and Ni4, a coarser mesh of k-points may change the gradient by up to a quarter, or by 0.04 × 10²¹ V/m² where it is small.", "The remaining notes are on the crystal's structure and ground state.", "DFT often gives a metal weak moments that the real one lacks, so this one's may not be real."]}, "run_times": {"this_property": ["Our DFT code, r²SCAN single point with electric field gradients, 2 runs (12 atoms, spin-polarised): 2.0 min (700 k-points) and 2.7 min (1,352 k-points) on 16 vCPUs (Intel Xeon).", "Our DFT code, r²SCAN single point (12 atoms, 700 k-points, spin-polarised): 2.7 min on 16 vCPUs (Intel Xeon).", "Together these used 2.0 vCPU-hours."]}}